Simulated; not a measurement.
{"formula": "K2RhAgH6", "space_group": "P-3m1", "property": "Bader charges", "method": {"name": "r²SCAN, with Bader's analysis of the density", "program": "our DFT code", "known_error": "In our tests on over 100 crystals, our DFT code's and VASP's mean charges of an element differed by 0.01 e in the median, and by about 0.3 e at most, in perchlorates, where our DFT code's match a calculation with all the electrons."}, "notes": ["A Bader charge is not an oxidation state: in a salt it's usually smaller, and in an alloy it also counts how the atoms share the space.", "Our own script averages the atoms' charges, and gives any maximum of the density on a bond between two like atoms of a non-metal or metalloid to those atoms.", "The remaining notes are on the crystal's structure and ground state.", "The gap in r²SCAN is typically 20 to 30% too narrow, by our tests."], "values": {"mean_charges_e": {"K": 0.83, "Rh": 0.13, "Ag": 0.22, "H": -0.33}, "mean_basin_volumes_Å3": {"K": 22.8, "Rh": 16.7, "Ag": 26.1, "H": 10.3}}, "structure": {"cell": {"a": 5.718, "c": 5.306}, "sites": [["K", "2d", "1/3", "2/3", 0.2126], ["Rh", "1a", 0, 0, 0], ["Ag", "1b", 0, 0, 0.5], ["H", "6i", 0.1385, 0.8615, 0.82]], "relaxed_in": "r²SCAN", "starting_structure": "a calculated one from the Alexandria database"}, "ground_state": {"method": "r²SCAN", "program": "our DFT code", "energy_above_hull_meV_per_atom": 14, "magnetic_order": "none"}, "run_times": {"this_property": ["Our DFT code, r²SCAN single point with Bader charges (10 atoms, 336 k-points): 12 s on 4 vCPUs (Intel Xeon)."]}}